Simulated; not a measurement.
{"formula": "Lu2Ru0.75Ti1.25O7", "space_group": "Fd-3m", "property": "random alloy", "of": {"alloy": "Lu2(Ru1-xTix)2O7", "x": 0.625}, "method": {"name": "r²SCAN on a special quasirandom cell of 88 atoms, at 0 K and without the entropy of mixing; the gap is HSE06's without spin–orbit coupling, from that cell's highest filled level to its lowest empty one", "program": "The DFT code, and icet 4.0 for the arrangement", "known_error": "In our one test on a magnet of a 4d or 5d metal HSE06's gap was about 2 eV wider than the measured one, and in 44 magnetic insulators of 3d metals it missed by 0.7 eV on average."}, "notes": ["The gap is that of one small arrangement, whose outermost levels may lie on a few atoms, so it can differ in a larger cell.", "In our tests two codes' mixing energies differed by up to 1.3 meV per atom, which here would be 0.03 eV in the interaction parameter.", "Without a U, r²SCAN's gap in a compound with moments on an open d shell can be several times too narrow, or missing.", "HSE06 can hold up the moments of an open d shell, and open a false gap in a compound that is really a metal, or make a real gap far too wide.", "r²SCAN can choose the wrong magnetic order for an end member, or give one to a crystal that really has none.", "Spin–orbit coupling is left out, though it is strong on Ru, and can change or remove the moments, and with them the order and any gap.", "The distances are means over each shared site's 6 nearest atoms.", "The formation energy is relative to hcp Lu (ferromagnetic in r²SCAN, unlike the real metal; the moments lower that metal by about 25 meV per Lu atom), hcp Ru, ω-Ti (lower in r²SCAN than its usual form) and O₂ molecules."], "values": {"band_gap_eV": 2.14, "mixing_energy_meV_per_atom": 9.1, "interaction_parameter_eV_per_shared_site": 0.214, "formation_energy_eV_per_atom": -3.147, "net_spin_moment_μB_per_atom": 0.0, "mean_sizes_of_spin_moments_in_atomic_spheres_μB": {"Ru": 1.19}, "density_g_per_cm3": 7.88, "volume_Å3_per_atom": 11.44, "volume_above_vegards_law_percent": 0.1, "mean_nearest_neighbour_distances_Å": {"Ru–O": 1.99, "Ti–O": 1.95}}, "structure": {"origin_choice": 2, "cell": {"a": 10.023}, "sites": [["Lu", "16c", 0, 0, 0], [{"Ru": 0.375, "Ti": 0.625}, "16d", 0.5, 0.5, 0.5], ["O", "8a", 0.125, 0.125, 0.125], ["O", "48f", 0.4151, 0.125, 0.125]], "relaxed_in": "r²SCAN", "starting_structure": "one between the relaxed Lu2Ru2O7 and Lu2Ti2O7, both begun in the structure of Lu2Ru2O7, which is a calculated one from the Materials Project"}, "ground_state": {"method": "r²SCAN", "program": "dft", "energy_above_hull_meV_per_atom": 21}, "notes_on_the_results": {"notes": ["By a learned potential, Lu2Ti2O7 would distort in this structure and gain 4 meV per atom. Its energy and volume leave that out, while the alloy's cell was free to distort, so the mixing energy may be too low, and the departure from Vegard's law may be the distortion's.", "Among measured and predicted phases the hull is of Lu2Ti2O7 (P2_1) and Lu2Ru2O7 (Fd-3m), and lies 12 meV per atom below the end members in this structure, from which the mixing energy is taken.", "The cell's spins were started in the antiferromagnetic order that was found for Lu2Ru2O7. No other start was tried, so a lower state may exist, and a real alloy's spins may be disordered. The mixing energy is taken from each end member's own lowest state, which for Lu2Ti2O7 has no moments.", "The search for the arrangement kept half of the Ti atoms on the sites of each direction of spin, as a random alloy has them on average. The cell is partly ordered, since its pairs' correlations miss a random alloy's by up to 0.56, so its mixing energy may differ from a random alloy's.", "The structure is the supercell's average, in Lu2Ru2O7's symmetry, and the atoms lie up to 0.18 Å from its sites. A learned potential took the relaxation's first steps, and DFT finished it."]}, "run_times": {"this_property": ["r²SCAN single point, 4 runs (22 atoms): from 10 s (5×5×5 k-mesh, light settings) to 20 s (128 k-points, spin-polarised, light settings) on 4 vCPUs (AMD EPYC), summing to 62 s.", "r²SCAN single point, 11 runs (spin-polarised): from 8 s (22 atoms, 5×5×5 k-mesh, light settings) to 7.2 min (88 atoms, 45 k-points) on 16 vCPUs, summing to 12 min.", "r²SCAN relaxation, 4 runs (spin-polarised): from 13 s (22 atoms, 6×6×6 k-mesh, 5 steps) to 24 min (88 atoms, 3×3×3 k-mesh, 7 steps) on 16 vCPUs, summing to 27 min.", "r²SCAN single point with band energies, 5 runs (spin-polarised): from 51 s (44 atoms, 72 k-points, bands at 8 k-points) to 44 min (88 atoms, 45 k-points, bands at 63 k-points) on 16 vCPUs, summing to 86 min.", "The learned potential PET-MAD, first guess at the structure, which DFT may not use (22 atoms): 10 s on 4 vCPUs (AMD EPYC).", "r²SCAN single point, 2 runs (22 atoms): 14 s (4×4×4 k-mesh, spin-polarised) and 14 s (6×6×6 k-mesh) on 4 vCPUs (AMD EPYC).", "r²SCAN relaxation (22 atoms, 4×4×4 k-mesh, 5 steps): 14 s on 4 vCPUs (AMD EPYC).", "r²SCAN single point with band energies, 2 runs (22 atoms, 4×4×4 k-mesh): 10 s (bands at 5 k-points) and 14 s (bands at 20 k-points) on 4 vCPUs (AMD EPYC).", "The learned potential PET-OMat, relaxations of the shaken end members, with the choice of their supercell (88 atoms): 2.1 min on 4 vCPUs (AMD EPYC).", "icet and the learned potential PET-OMat, search for a special quasirandom structure, and its relaxation to start DFT from, 2 runs (88 atoms): 55 to 58 s each on 4 vCPUs (AMD EPYC).", "HSE06 single point with band energies (88 atoms, 8 k-points, bands at 1 k-point, spin-polarised): 9.5 min on 32 vCPUs (Intel Xeon).", "Together these used 39 vCPU-hours.", "Its runs, timed or not, include those on its pure end members."]}}